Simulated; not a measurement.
{"formula": "NaLi2AsI6", "space_group": "R3", "property": "refractive index and optical absorption", "method": {"name": "r²SCAN+rVV10 by independent particles, moved to HSE06's gap, without excitons, local fields, phonons or spin–orbit coupling", "program": "dft", "known_error": "In our tests on 54 crystals with direct gaps over 1.2 eV, it missed the refractive index measured below the gap by 3% on average, while Abbe numbers were about a quarter too high, and absorption near the edge was often only half the measured."}, "notes": ["If p, d or f levels of I form a band edge, spin–orbit coupling mixes them, which can brighten a weak or forbidden transition, though not one that parity forbids.", "The onsets share the error of HSE06's gap. In our tests on 150 semiconductors to which it gave 1 to 4 eV, HSE06 missed the measured gap by 0.3 eV on average, and was up to about 1 eV too narrow in ionic ones.", "Coordinates of k are in the reciprocal axes of the conventional cell.", "The remaining notes are on the crystal's structure and ground state.", "The gap of a halide in r²SCAN+rVV10 is typically 25 to 35% too narrow, by our tests.", "With spin–orbit coupling a gap in r²SCAN+rVV10 is usually too narrow, so it needn't be nearer the real one than the gap without."], "caution": "Some of these results are doubtful; see the notes after them.", "structure": {"cell": {"a": 7.408, "c": 20.535}, "sites": [["Na", "3a", 0, 0, 0], ["Li", "3a", 0, 0, 0.1804], ["Li", "3a", 0, 0, 0.6951], ["As", "3a", 0, 0, 0.5111], ["I", "9b", 0.0085, 0.3355, 0.0994], ["I", "9b", 0.0392, 0.6923, 0.2606]], "relaxed_in": "r²SCAN+rVV10", "starting_structure": "a calculated one from the Alexandria database"}, "values": {"refractive_index_at_long_wavelengths": 2.42, "electronic_permittivity": 5.84, "refractive_index_at_589_nm": 2.67, "refractive_index_at_589_nm_by_polarisation": {"across c": 2.68, "along c": 2.66}, "birefringence_at_long_wavelengths": 0.005, "birefringence_at_589_nm": 0.014, "abbe_number": 6.3, "onset_of_direct_absorption_at_1_per_μm_eV": 3.11, "onset_above_band_gap_eV": 0.01, "onset_of_direct_absorption_at_10_per_μm_eV": 3.18, "direct_absorption_at_589_nm_per_μm": 0, "efficiency_of_an_ideal_solar_cell_0.5_μm_thick_by_direct_absorption_percent": 3.3}, "ground_state": {"method": "r²SCAN+rVV10", "program": "dft", "energy_above_hull_meV_per_atom": 40, "magnetic_order": "none"}, "notes_on_the_results": {"notes": ["Every transition is moved up by 0.50 eV, which makes the least direct gap 3.11 eV, as in HSE06. That is also its band gap, to within 0.02 eV.", "The transition across r²SCAN+rVV10's least direct gap, at a point near k = (0.3, −0.14, 0.16), is weak: its Kane energy 2|p|²/m is 0.75 eV, as a mean over polarisations (0.86 across c and 0.52 along c). The first transition at that point whose mean Kane energy is 1 eV or more lies 0.12 eV higher. But absorption is strong just above that gap, so the transition across the least direct gap doesn't describe the edge.", "Up to 10 eV, the mean ε₂, smoothed by 0.1 eV, has peaks of 13 at 3.6 eV, 13 at 4.2 eV and 7.8 at 7.6 eV.", "Sunlight (AM1.5G) offers 1.3 mA/cm² above the band gap of 3.10 eV, of which a film 500 nm thick on a mirror, with no reflection at its front, absorbs 1.3. With only the radiative loss of a perfect absorber with that gap, a film's efficiency would be 3.3%.", "Spin–orbit coupling, which is left out, narrows the least direct gap by 0.33 eV, and may move the onsets by as much. A solar cell's efficiency could be far from this one."]}, "run_times": {"this_property": ["HSE06 single point with band energies (10 atoms, 3×3×3 k-mesh, bands at 6 k-points): 20 s on 16 vCPUs (AMD EPYC).", "r²SCAN+rVV10 single point with independent-particle optics (10 atoms, 4×4×4 k-mesh, 123 bands, k·p interpolation between the k-points): 66 s on 4 vCPUs (Intel Xeon).", "r²SCAN+rVV10 single point with independent-particle optics (10 atoms, 4×4×4 k-mesh, 1 k-point for the optics, 24 empty bands): 71 s on 4 vCPUs (Intel Xeon).", "Together these used 14 vCPU-minutes."]}}